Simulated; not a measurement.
{"formula": "C14H8Se2", "space_group": "P2_1/c", "property": "band gap", "method": {"name": "HSE06, without phonons or spin–orbit coupling, but for the values that name the coupling", "program": "dft", "known_error": ""}, "values": {"band_gap_eV": 3.1, "gap_type": "direct", "valence_top_at": "Γ", "conduction_bottom_at": "Γ", "least_direct_gap_eV": 3.1, "band_gap_with_spin_orbit_eV": 3.1}, "structure": {"cell": {"a": 11.854, "b": 5.98, "c": 8.134, "beta": 108.32}, "sites": [["C", "4e", 0.0267, 0.0902, 0.4751], ["C", "4e", 0.1533, 0.0872, 0.523], ["C", "4e", 0.2024, 0.6068, 0.1188], ["C", "4e", 0.2302, 0.2408, 0.483], ["C", "4e", 0.3239, 0.6474, 0.1734], ["C", "4e", 0.3513, 0.199, 0.5358], ["C", "4e", 0.398, 0.0058, 0.6305], ["H", "4e", 0.1944, 0.1097, 0.9095], ["H", "4e", 0.3595, 0.7031, 0.7468], ["H", "4e", 0.4102, 0.1834, 0.0022], ["H", "4e", 0.4927, 0.5271, 0.1696], ["Se", "4e", 0.0855, 0.7027, 0.6544]], "relaxed_in": "r²SCAN+rVV10", "starting_structure": "a measured one from the Crystallography Open Database"}, "ground_state": {"method": "r²SCAN+rVV10", "program": "dft", "energy_above_hull_meV_per_atom": 206, "band_gap_eV": 2.54, "magnetic_order": "none"}, "notes_on_the_results": {"notes": ["Spin–orbit coupling doesn't change the gap in r²SCAN on this structure, and so is taken not to change HSE06's.", "The remaining notes are on the crystal's structure and ground state.", "Its volume ends 6% smaller than in the measured structure from which it began. The calculation leaves out thermal and zero-point expansion."]}, "run_times": {"this_property": ["HSE06 single point with band energies (48 atoms, 18 k-points, bands at 7 k-points): 28 s on 16 vCPUs (AMD EPYC).", "r²SCAN single point (48 atoms, 18 k-points): 30 s on 4 vCPUs (Intel Xeon).", "r²SCAN single point (48 atoms, 80 k-points): 14 s on 16 vCPUs (AMD EPYC).", "r²SCAN single point with band energies, 3 runs (48 atoms, 18 k-points): from 7 s (bands at 8 k-points) to 15 s (bands at 53 k-points) on 16 vCPUs (AMD EPYC), summing to 30 s.", "r²SCAN+SOC single point with band energies (48 atoms, 18 k-points, with a search for the band edges over many further k-points): 23 s on 16 vCPUs (AMD EPYC).", "Together these used 27 vCPU-minutes.", "Of these, the runs added for a study of the band edges with spin–orbit coupling (methods run: r²SCAN, r²SCAN+SOC) used 20 vCPU-minutes.", "A calculation may also rest on runs that weren't added for it."]}}